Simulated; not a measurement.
{"formula": "Ho6MnTe2", "space_group": "P-62m", "property": "plasma frequency and Fermi velocity", "method": {"name": "r²SCAN+rVV10", "program": "Our DFT code and BoltzTraP2 26.3.1", "known_error": "In our tests on 28 metals, its plasma frequencies missed the measured ones by 13% in the median and were mostly too high, most of all in the magnets Fe and FeSn, at 1.7 and 2.6 times the measured."}, "notes": ["BoltzTraP2 interpolated the bands from 90 irreducible k-points. The sums over the Fermi surface are at 300 K, without spin–orbit coupling. The plasma frequency is Drude's, unscreened. All electrons are taken to have one mean free path λ, which isn't calculated. Correlations that make electrons heavier are left out.", "These are the figures of the magnetic order that is given, and can change much with that order.", "The remaining notes are on the crystal's structure and ground state.", "Ho is calculated as trivalent, with its 4f electrons held in the core, so their moment and levels are left out. Its PAW file is pslibrary's, regenerated with an added f projector that was set by agreement with VASP.", "The ground state's values with spin–orbit coupling are our DFT code's without it, plus the changes that VASP finds in r²SCAN, since our DFT code can't add it with our PAW files that hold 4f electrons in the core.", "r²SCAN+rVV10 can give a metal moments that are too large, or that the real one lacks, and can choose the wrong order."], "values": {"plasma_frequency_eV": 1.79, "rms_fermi_velocity_1e5_m_per_s": 2.74, "resistivity_times_mean_free_path_1e-16_ohm_m2": 47.1, "lowest_plasma_frequency_eV": 1.48, "highest_plasma_frequency_eV": 2.3, "resistivity_times_mean_free_path_along_best_axis_1e-16_ohm_m2": 30.3, "resistivity_times_mean_free_path_along_worst_axis_1e-16_ohm_m2": 65.1, "spin_polarisation_of_current_percent": -22}, "structure": {"cell": {"a": 8.173, "c": 4.1}, "sites": [["Ho", "3f", 0.3966, 0, 0], ["Ho", "3g", 0.7599, 0, 0.5], ["Mn", "1a", 0, 0, 0], ["Te", "2d", "1/3", "2/3", 0.5]], "relaxed_in": "r²SCAN+rVV10", "starting_structure": "a calculated one from the Materials Project"}, "ground_state": {"method": "r²SCAN+rVV10", "program": "our DFT code", "energy_above_hull_meV_per_atom": 0, "magnetic_order_without_4f_moments": "ferrimagnetic"}, "notes_on_the_results": {"notes": ["The plasma frequency is 1.48 eV in the ab plane and 2.30 along c, with a root mean square of 1.79.", "The resistivity times λ is 65.1 × 10⁻¹⁶ Ω m² in the ab plane and 30.3 along c, with a harmonic mean of 47.1.", "The mean plasma frequency is 1.12 eV for the majority spin and 1.40 eV for the minority spin, which add in squares. In these sums the two spins have 0.21 and 0.22 states per eV and atom, with root-mean-square velocities of 2.44 and 3.00 × 10⁵ m/s. With one relaxation time, the current's spin polarisation is 22%, in favour of the minority spin."]}, "run_times": {"this_property": ["Our DFT code, r²SCAN+rVV10 single point with band energies, 3 runs (9 atoms, 432 k-points, spin-polarised): from 37 s (bands at 42 k-points) to 55 s (bands at 320 k-points) on 16 vCPUs (AMD EPYC), summing to 2.2 min.", "BoltzTraP2, band interpolation and Boltzmann transport, 2 runs (9 atoms, 12 bands): 3 s (42 irreducible k-points) and 4 s (90 irreducible k-points) on 4 vCPUs (AMD EPYC).", "Together these used 36 vCPU-minutes."]}}